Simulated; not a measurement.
{"series": "Ta((CH3)3CN)(CH3NCH2)(N(CH3)2)2*, on the clean faces of conductors", "what_changes": "the face", "about": "These values are gathered from the members' own records, and the series may have further members that aren't given here. A pair of members is compared in the methods that have both. The methods disagree on it if two put it in opposite orders, each by more than any stated margin, and it's otherwise too close to tell if one is within that margin. Signs are counted likewise. A percentage is null where the mean size is within the margin. Agreement between methods doesn't show that they're right.", "quantities": [{"quantity": "the energy of Ta(solid) + 10 CH4(g) + 4 NH3(g) → Ta((CH3)3CN)(CH3NCH2)(N(CH3)2)2* + 13 H2(g), in eV", "methods_and_checks": ["Plane-wave PAW DFT. rev-vdW-DF2 made the structures and vibrations, from starts that learned potentials proposed, and r²SCAN+rVV10, optB88-vdW and RPBE are single points on those structures. optB88-vdW is close kin to rev-vdW-DF2, so their agreement shows little, and RPBE has no dispersion, so it binds large fragments too weakly. A star marks what is adsorbed. Each fragment is alone in its cell on a clean face, where a film that grows is crowded and rough. Energies are electronic, with no zero-point energy unless they say so. Against 9 binding energies of H, O and small molecules on Ru, Rh and Ir, derived from measurements, the mean absolute error was 0.33 eV (29% of the mean size) in rev-vdW-DF2, 0.49 (43%) in r²SCAN+rVV10, 0.33 (29%) in optB88-vdW and 0.29 (25%) in RPBE. In rev-vdW-DF2, all of them were too strong. RPBE's error is mostly that of NH₃ and two alkanes, which it binds too weakly or not at all. In rev-vdW-DF2, 7 differences between them of over 0.2 eV (0.61 on average) were 25% off, and 100% had the right sign. So rev-vdW-DF2 missed our pass mark (0.2 eV and 25%, with differences under 50% off and 85% right in sign). Trends between faces are barely tested. No measured case had a halogen, a precursor or a large ligand, or was on Mo or a compound. In all 26 whole reactions that were checked against tabulated enthalpies (of metal halides, carbonyls and RuO₄), all four methods put the way from the gaseous precursor to the film too far uphill, by a mean 1.6 to 1.9 eV a molecule (47% to 57% of the mean size). Their spread doesn't show this error, and how it's shared among the steps is unknown."], "members": [{"member": "Al₃Ta(110)", "rev-vdW-DF2": 5.18, "r²SCAN+rVV10": 6.12, "optB88-vdW": 4.68, "RPBE": 10.24}, {"member": "TaSi₂(10-12)", "rev-vdW-DF2": 5.65, "r²SCAN+rVV10": 6.5, "optB88-vdW": 5.19, "RPBE": 10.36}, {"member": "ε-TaN(10-11)", "rev-vdW-DF2": 3.74, "r²SCAN+rVV10": 4.32, "optB88-vdW": 3.11, "RPBE": 8.83}], "agreement": {"margin": 0.05, "all methods but RPBE": {"on_each_member's_sign": {"agree": 3, "disagree": 0}, "on_each_pair's_order": {"agree": 3, "disagree": 0}}, "all methods": {"on_each_member's_sign": {"agree": 3, "disagree": 0}, "on_each_pair's_order": {"agree": 3, "disagree": 0}}, "r²SCAN+rVV10 against rev-vdW-DF2": {"on_each_member's_sign": {"agree": 3, "disagree": 0}, "on_each_pair's_order": {"agree": 3, "disagree": 0}, "mean_difference": 0.79, "mean_absolute_difference_as_percent_of_the_mean_size": 16.3, "mean_absolute_difference_in_changes_between_members_as_percent_of_their_mean_size": 18.8}, "optB88-vdW against rev-vdW-DF2": {"on_each_member's_sign": {"agree": 3, "disagree": 0}, "on_each_pair's_order": {"agree": 3, "disagree": 0}, "mean_difference": -0.53, "mean_absolute_difference_as_percent_of_the_mean_size": 10.9, "mean_absolute_difference_in_changes_between_members_as_percent_of_their_mean_size": 8.9}, "RPBE against rev-vdW-DF2": {"on_each_member's_sign": {"agree": 3, "disagree": 0}, "on_each_pair's_order": {"agree": 3, "disagree": 0}, "mean_difference": 4.95, "mean_absolute_difference_as_percent_of_the_mean_size": 102.0, "mean_absolute_difference_in_changes_between_members_as_percent_of_their_mean_size": 19.9}}}]}